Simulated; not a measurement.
{"formula": "Au2InSnBi", "space_group": "C2/m", "property": "optical response and colour of a metal", "method": {"name": "r²SCAN+rVV10", "program": "dft", "known_error": "In our tests on 21 metals, its reflectance near 633 nm missed the measured one by 4 percentage points in the median, but by 19 to 28 in copper, TiN and AuAl₂, and in an earlier test by 38 in VN."}, "notes": ["The spectrum is that of independent particles, without local fields or spin–orbit coupling. The free electrons' damping isn't calculated, but taken as 0.1 eV. The transitions between bands are smeared by 0.1 eV, and their lifetimes, which would smooth peaks and dips, are left out.", "A reflectance is a flat surface's at normal incidence, and the colour is that of its mirror reflection in daylight. They and ε are means over polarisations. The film is free-standing and has that mean ε, and the sunlight is AM1.5G. The sphere is far smaller than the wavelength, and a value for a range is a mean over photon energy.", "r²SCAN+rVV10 puts the filled d bands of Au too high, so any transitions from them begin too low, in a true metal by some tenths of an eV.", "The lowest plasmon is taken as the first energy at which ε₁ rises through zero with an ε₂ under 2, or under 5 if that zero is sharp. The strongest peak of energy loss can lie far higher. Over 8 eV ε₁ often grazes zero, so the plasmon can be many eV wide, and another zero could have counted. Its energy hasn't been tested against measurement."], "values": {"unscreened_plasma_energy_of_free_electrons_eV": 5.45, "least_unscreened_plasma_energy_over_polarisations_eV": 4.56, "polarisation_of_plasmon_and_onset": "in the direction in which the crystal conducts best", "lowest_plasmon_eV": 10.91, "interband_onset_eV": null, "reflectance_percent": {"450 nm": 69, "550 nm": 70, "633 nm": 72, "650 nm": 72}, "permittivity_at_633_nm": {"ε1": -17, "ε2": 25}, "interband_ε2": {"0.5 eV": 108, "0.75 eV": 67, "1 eV": 49, "1.25 eV": 41, "1.5 eV": 36, "2 eV": 24, "3 eV": 11, "5 eV": 4.2}, "plasmonic_quality_−ε1/ε2_at_633_nm": 0.69, "colour_CIELAB": {"L*": 87, "a*": 0, "b*": 1, "C*": 1}, "sunlight_absorbed_by_an_opaque_piece_percent": 27, "daylight_through_a_10_nm_film_percent": 17, "width_of_hyperbolic_range_eV": 0.0, "absorption_of_a_small_sphere_in_water_um2_per_um3": {"400 to 700 nm": 12, "700 to 1350 nm": 3.0}, "mean_interband_ε2_from_800_to_2500_nm": 55}, "structure": {"cell": {"a": 13.769, "b": 4.435, "c": 10.366, "beta": 128.35}, "sites": [["Au", "4i", 0.0915, 0, 0.2917], ["Au", "4i", 0.2193, 0, 0.8693], ["In", "4i", 0.1273, 0, 0.0477], ["Sn", "4i", 0.2594, 0, 0.6395], ["Bi", "4i", 0.4637, 0, 0.3211]], "relaxed_in": "r²SCAN+rVV10", "starting_structure": "a calculated one from the Alexandria database"}, "ground_state": {"method": "r²SCAN+rVV10", "program": "dft", "energy_above_hull_meV_per_atom": 76, "magnetic_order": "none"}, "notes_on_the_results": {"notes": ["The free electrons' plasma energy is 5.45 eV (6.2 at 24° from c, 5.5 along b and 4.6 at 15° from a). The plasmon is given for light polarised in the direction in which the crystal conducts best. With the transitions between bands, the lowest plasmon lies at 10.91 eV, where that polarisation's ε₁ rises through zero and ε₂, with the free electrons' part, is 1.0.", "For light polarised in the direction in which the crystal conducts best, the ε₂ of the transitions between bands is already over 1 at 0.3 eV, the lowest energy that is looked at, so no onset is given. A clear window, in which it stays under 1 just above the plasmon, is looked for only where the plasmon lies under 5 eV.", "The absorption of a small sphere of it in water has no strong, clear peak between 0.5 and 5 eV, but rises to 129 μm² per μm³ by 5 eV. The sphere's plasmon needs ε₁ near −3.5 and a small ε₂."]}, "run_times": {"this_property": ["r²SCAN+rVV10 single point with independent-particle optics (10 atoms, 240 k-points, 151 bands, k·p interpolation between the k-points): 49 s on 16 vCPUs (AMD EPYC)."]}}